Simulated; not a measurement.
{"formula": "LiAsO3", "space_group": "R-3", "property": "Seebeck coefficient against doping and temperature", "of": {"carriers": "electrons"}, "method": {"name": "Boltzmann equation at a constant relaxation time, on HSE06's bands with spin–orbit coupling, as our own script fitted them to its levels and r²SCAN's", "program": "The DFT code and BoltzTraP2 26.3.1", "known_error": "In our only tests with gaps over 1 eV in r²SCAN, on three oxides and TiCoSb, whose gaps reach 2.2 eV, it fell short of all 14 measured coefficients, typically by a third."}, "notes": ["BoltzTraP2 interpolated the bands from 176 k-points that symmetry leaves distinct, and misses further points near the edges by about 2 meV.", "Each mass is that of one parabolic band with as many electrons and the same conductivity or Seebeck coefficient.", "The values without an axis are for grains of all orientations side by side.", "While one sign of carrier conducts, the coefficient depends on how the relaxation time changes with energy, and not on its length. The second set of values has scattering in proportion to the density of states, which in doped crystals missed measurements by more, nearly always falling short, and sometimes had the wrong sign.", "The highest power factor is sought among the dopings of 10¹⁷ to 10²¹ per cm³ that give the coefficient the carriers' own sign, and leave the Fermi level within 0.5 eV of the gap.", "Doping only moves the Fermi level in the static crystal's bands, which is crude at 10²¹ per cm³. Phonon drag and polarons are left out, and whether the crystal can be so doped or so heated isn't calculated.", "The remaining notes are on the crystal's structure and ground state.", "The gap in r²SCAN is typically 20 to 30% too narrow, by our tests."], "caution": "Some of these results are doubtful; see the notes after them.", "values": {"net_doping_per_cm3": [1e+18, 1e+19, 1e+20, 1e+21], "seebeck_coefficient_microvolt_per_K": {"300 K": [-414, -223, -75, null], "600 K": [-506, -310, -134, null], "900 K": [-560, -363, -178, null]}, "seebeck_coefficient_with_scattering_by_density_of_states_microvolt_per_K": {"300 K": [-363, -177, -47, null], "600 K": [-454, -259, -92, null], "900 K": [-505, -309, -128, null]}, "seebeck_coefficient_by_axis_microvolt_per_K": {"a": {"300 K": [-414, -223, -75, null], "600 K": [-506, -310, -135, null], "900 K": [-561, -364, -179, null]}, "c": {"300 K": [-414, -222, -74, null], "600 K": [-504, -308, -132, null], "900 K": [-558, -360, -175, null]}}, "conductivity_over_relaxation_time_1e18_per_ohm_m_s": {"300 K": [0.052, 0.51, 4.8, null], "600 K": [0.049, 0.49, 4.7, null], "900 K": [0.047, 0.47, 4.5, null]}, "conductivity_over_relaxation_time_by_axis_1e18_per_ohm_m_s": {"a": {"300 K": [0.059, 0.59, 5.5, null], "600 K": [0.056, 0.56, 5.4, null], "900 K": [0.054, 0.54, 5.2, null]}, "c": {"300 K": [0.037, 0.37, 3.4, null], "600 K": [0.035, 0.35, 3.3, null], "900 K": [0.033, 0.33, 3.1, null]}}, "fermi_level_above_the_conduction_band_bottom_eV": {"300 K": [-0.06, 0.01, 0.13, null], "600 K": [-0.17, -0.05, 0.12, null], "900 K": [-0.31, -0.13, 0.09, null]}, "conductivity_mass_in_electron_masses": {"300 K": [0.54, 0.55, 0.58, null], "600 K": [0.57, 0.57, 0.6, null], "900 K": [0.6, 0.6, 0.63, null]}, "seebeck_mass_in_electron_masses": {"300 K": [0.54, 0.54, 0.56, null], "600 K": [0.55, 0.55, 0.56, null], "900 K": [0.56, 0.56, 0.57, null]}, "highest_power_factor_over_relaxation_time_1e10_W_per_m_K2_s": {"300 K": 3.1, "600 K": 8.4, "900 K": 15}, "doping_at_that_power_factor_per_cm3": {"300 K": 4e+19, "600 K": 1e+20, "900 K": 2e+20}, "seebeck_coefficient_at_that_power_factor_microvolt_per_K": {"300 K": -131, "600 K": -136, "900 K": -138}, "gap_of_these_bands_eV": 5.84}, "structure": {"cell": {"a": 4.814, "c": 14.187}, "sites": [["Li", "6c", 0, 0, 0.134], ["As", "6c", 0, 0, 0.3387], ["O", "18f", 0.0079, 0.3762, 0.9274]], "relaxed_in": "r²SCAN", "starting_structure": "a measured one from the Crystallography Open Database"}, "ground_state": {"method": "r²SCAN", "program": "dft", "energy_above_hull_meV_per_atom": 0, "magnetic_order": "none"}, "notes_on_the_results": {"notes": ["The bands are r²SCAN's, corrected by a fit to HSE06's own levels at 53 k-points. Near the edges the fit misses a point that is left out of it by about 5 meV, on average.", "The bands have a gap of 5.84 eV, against a gap of 4.60 eV in r²SCAN with spin–orbit coupling.", "Within 0.3 eV of their bottom, the conduction bands have minima at Γ (one valley).", "A null Seebeck coefficient at one doping is where the Fermi level would lie over 0.5 eV beyond the gap, which wasn't calculated.", "The remaining notes are on the crystal's structure and ground state.", "Learned potentials relaxed some other structures of this formula and put them higher, and DFT didn't calculate them, so one may still be lower."]}, "run_times": {"this_property": ["r²SCAN+SOC single point with band energies, 4 runs (10 atoms, 100 k-points): from 5 s (bands at 14 k-points) to 17 s (bands at 138 k-points) on 16 vCPUs (AMD EPYC), summing to 36 s.", "r²SCAN+SOC single point with band energies, 2 runs (10 atoms, 100 k-points): 9 s (bands at 10 k-points) and 10 s (bands at 7 k-points) on 4 vCPUs (AMD EPYC).", "Gaussian-process model of a hybrid's correction to the bands, 3 runs: 1 to 2 s each on 4 vCPUs (AMD EPYC), summing to 5 s.", "HSE06+SOC single point with band energies, 2 runs (10 atoms, 4×4×4 k-mesh, light settings): 44 s (bands at 17 k-points) and 47 s (bands at 22 k-points) on 16 vCPUs (AMD EPYC).", "BoltzTraP2, band interpolation and Boltzmann transport (10 atoms, 9 bands, 176 irreducible k-points): 9 s on 4 vCPUs (AMD EPYC).", "BoltzTraP2, band interpolation and search for valleys (10 atoms, 9 bands, 176 irreducible k-points): 5 s on 4 vCPUs (AMD EPYC).", "Together these used 36 vCPU-minutes."]}}